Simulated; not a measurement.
{"formula": "Ba8Rh3Pd", "space_group": "R-3m", "property": "one free layer's structure and bands, and the energy to peel it off the crystal", "method": {"name": "r²SCAN+rVV10", "program": "dft", "known_error": "In our tests its exfoliation energies lay within the wide scatter of measurements for three crystals and 35% under the one measurement for a fourth, and of gapless layers only graphene has been compared, whose work function it put 0.3 eV too low."}, "notes": ["The layer's values leave out spin–orbit coupling.", "The layer was relaxed with about 14 Å of vacuum between its images, keeping its symmetry, and wasn't tested for distortions or unstable vibrations. Its cell is converged to about 0.3% by its stress, with any steps made between relaxations in fixed cells.", "The space group and the ground state are the bulk crystal's, as are the sizes of the errors in the later notes, though their warnings about the method hold for the layer too."], "caution": "Some of these results are doubtful; see the notes after them.", "structure": {"free_layer": {"layer_group_in_its_standard_setting": "p-3m1", "cell": {"a": 8.993, "b": 8.993, "gamma": 120.0}, "columns": ["element", "x", "y", "height_Å"], "atoms": [["Ba", 0.6667, 0.3333, -1.619], ["Ba", 0.1713, 0.3427, -1.609], ["Ba", 0.1713, 0.8287, -1.609], ["Ba", 0.6573, 0.8287, -1.609], ["Ba", 0.3427, 0.1713, 1.609], ["Ba", 0.8287, 0.1713, 1.609], ["Ba", 0.8287, 0.6573, 1.609], ["Ba", 0.3333, 0.6667, 1.619], ["Rh", 0.0, 0.5, 0.0], ["Rh", 0.5, 0.0, 0.0], ["Rh", 0.5, 0.5, 0.0], ["Pd", 0.0, 0.0, 0.0]], "relaxed_in": "r²SCAN+rVV10"}, "bulk_crystal": {"cell": {"a": 9.053, "c": 21.061}, "sites": [["Ba", "6c", 0, 0, 0.2433], ["Ba", "18h", 0.1617, 0.8383, 0.0908], ["Rh", "9d", 0.5, 0, 0.5], ["Pd", "3b", 0, 0, 0.5]], "relaxed_in": "r²SCAN+rVV10", "starting_structure": "a calculated one from the Alexandria database"}}, "values": {"exfoliation_energy_meV_per_Å2": 27.6, "exfoliation_energy_meV_per_atom": 163, "layer_band_gap_eV": 0.0, "layer_states_at_fermi_level_per_eV_per_atom": 0.57, "layer_work_function_eV": 2.27, "layer_magnetic_order": "none", "layer_thickness_between_outermost_nuclei_Å": 3.24, "layer_strain_when_freed_percent": -0.7, "layer_spacing_in_the_crystal_Å": 7.02, "shortest_contact_between_layers_Å": 4.59}, "ground_state": {"method": "r²SCAN+rVV10", "program": "dft", "energy_above_hull_meV_per_atom": 24, "magnetic_order": "none"}, "notes_on_the_results": {"notes": ["Those differ slightly, which adds to the error of any difference between the runs, and can by itself fail a check.", "The shortest contact between the crystal's layers is Ba–Ba, which may be partly a chemical bond, unlike those in the van der Waals crystals of our tests."]}, "run_times": {"this_property": ["r²SCAN+rVV10 single point, 12 runs (12 atoms): from 15 s to 58 s (both of those: 360 k-points) on 16 vCPUs (AMD EPYC), summing to 6.8 min.", "r²SCAN+rVV10 single point (12 atoms, 36 k-points, cell with vacuum): 29 s on 4 vCPUs (AMD EPYC).", "r²SCAN+rVV10 relaxation in a fixed cell (12 atoms, 36 k-points, cell with vacuum, 3 steps): 13 s on 16 vCPUs (AMD EPYC).", "r²SCAN+rVV10 relaxation in a fixed cell, 2 runs (12 atoms, 36 k-points, cell with vacuum, 4 steps): 65 to 79 s each on 16 vCPUs (AMD EPYC).", "r²SCAN+rVV10 single point (12 atoms, 49 k-points, cell with vacuum): 62 s on 4 vCPUs (AMD EPYC).", "r²SCAN+rVV10 single point with band energies (12 atoms, 49 k-points, bands at 51 k-points, cell with vacuum): 44 s on 16 vCPUs (AMD EPYC).", "Together these used 2.8 vCPU-hours."]}}